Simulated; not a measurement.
{"formula": "Sr2PuCl8", "space_group": "C2/m", "property": "magnetic ground state among collinear orders", "method": {"name": "r²SCAN+rVV10", "program": "dft", "known_error": "On compounds of Ce, Yb and the actinides in our tests, it told rightly whether a magnet has a net moment or is an antiferromagnet in 29 of 41, and gave moments to 30 of 43 that have no magnetic order."}, "notes": ["The moments are spins alone, and a site's is that within a sphere whose radius is about 0.4 of its atom's shortest bond.", "The values with spin–orbit coupling rest on a further run, with no atom moved and the spins started along c. All the others leave it out. A small change in an actinide's spin doesn't show that the coupling matters little.", "A partly filled 5f shell has several states in r²SCAN, and a calculation can end in one that is up to 0.1 eV per atom above the lowest, with another gap and another ranking of the magnetic orders.", "The moments on plutonium are the spins alone, without the orbital moment, which opposes the spin and is usually as large or larger. The real moments on plutonium, and their order, may be quite different, or they may vanish.", "r²SCAN puts the filled 5f levels of plutonium too high and the empty ones too low, so the real gap may be much wider than r²SCAN's, as it was by 1.5 to 2 eV in our tests of three dioxides."], "caution": "Some of these results are doubtful; see the notes after them.", "structure": {"cell": {"a": 12.321, "b": 9.312, "c": 5.872, "beta": 109.11}, "sites": [["Sr", "4i", 0.346, 0, 0.6293], ["Pu", "2a", 0, 0, 0], ["Cl", "4i", 0.1269, 0, 0.735], ["Cl", "4i", 0.4088, 0, 0.1871], ["Cl", "8j", 0.1495, 0.1884, 0.2531]], "relaxed_in": "r²SCAN+rVV10", "starting_structure": "a calculated one from the Alexandria database"}, "values": {"magnetic_order": "ferromagnetic", "kind_of_order_is_decided_in_this_method": false, "net_moment_μB_per_formula_unit": 4.0, "magnetisation_T": 0.15, "site_moments_μB": {"Pu": 3.81}, "with_spin_orbit": {"sizes_of_spin_moments_μB": {"Pu": 3.64}, "net_spin_moment_μB_per_formula_unit": 3.86}, "without_it_on_the_same_k_points": {"sizes_of_spin_moments_μB": {"Pu": 3.81}, "net_spin_moment_μB_per_formula_unit": 4.0}, "list_of_orders": [{"order": "spins opposed in all of the Pu–Pu pairs at 5.87 Å and all at 7.72 Å", "energy_meV_per_magnetic_atom": -0.5}, {"order": "spins opposed in all of the Pu–Pu pairs at 5.87 Å and half at 7.72 Å", "energy_meV_per_magnetic_atom": -0.1}, {"order": "spins opposed in none of the Pu–Pu pairs at 5.87 Å and half at 7.72 Å", "energy_meV_per_magnetic_atom": 0.0}, {"order": "parallel spins", "energy_meV_per_magnetic_atom": 0}]}, "ground_state": {"method": "r²SCAN+rVV10", "program": "dft", "energy_above_hull_meV_per_atom": 51}, "notes_on_the_results": {"notes": ["By their coarse meshes of k-points, the list's energies can be several meV off.", "The lowest orders that were compared lie within 1 meV per magnetic atom of each other, so in this method the crystal would order only below about 10 K, if at all, unless other pairs of spins couple more strongly.", "The magnetic order is undecided, since the lowest states are too close to rank with confidence. One of them has opposed spins and no net moment, and the values are for another.", "This is the lowest state found from six collinear starts. The list's distances and energies, per Pu, are from rougher runs with fewer k-points, on the structure relaxed from parallel spins. With the full k-points, and relaxed only where that promised a gain, the best other state lies within 0.1 meV per Pu of it. The gap depends on the order: in r²SCAN+rVV10 and on the same k-points, another state, with opposed spins and no net moment, has a gap that is 0.11 eV wider. The list leaves out further states, from +0.2 up."]}}